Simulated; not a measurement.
{"property": "how strain changes a hop's barrier", "host": "α-Al2O3", "formula": "Al2O3", "defect": "an interstitial Li", "symbol": "Li_i", "method": "Plane-wave PAW DFT, in a supercell of 190 sites with one k-point away from Γ, Gaussian smearing of 0.01 eV and no symmetry, at 0 K and without vibrations, dispersion or spin–orbit coupling. The starts are the lowest form and the highest saddle of the lowest path for long-range travel that a search with elastic bands had found in r²SCAN, without strain and with an older build. r²SCAN relaxed the atoms to 0.005 eV/Å without strain, and to 0.01 at each strain of the series. The saddle, to twice those forces, came from a minimum-mode search that tested its curvature and order once but not its ends, and was mostly followed by relaxations across that mode and our own Newton steps along it. HSE06 and PBEsol each moved the atoms again, without strain. Each method has its own lattice and elastic constants, and its cutoff's middle is 570 eV in r²SCAN, 510 eV in HSE06 and 510 eV in PBEsol. Each relaxed cell was searched for lower electronic states. A strained one starts from the unstrained structure and magnetic order, so another form may come lower under strain. Dipoles come from the stress less the perfect supercell's, averaged over the defect's own symmetry. Charged formation energies have Kumagai and Oba's correction, with r²SCAN's static permittivity and its slope in the strain. Their dipoles take the band edge's own slope, in place of the program's estimated offset. A barrier is a plain difference of energies.", "known_error": "This kind missed its check against measurements. The main methods missed five measured migration volumes, all small, by 93% of their mean size on average. Only one was in a host with a gap, germanium, where r²SCAN has the right sign but over twice the size. No saddle's anisotropy was checked. A migration volume can depend on the supercell's size, mostly in oxides and Ge. In r²SCAN a larger supercell changed 13 of 77 migration volumes by over 10% and 0.5 Å³, with a median of 19% among those. Ten of them were among the 32 in oxides, and two among the five in Ge.", "definitions": "Strain and stress are positive in tension. The conventional cell's a lies along x and its b in the plane of x and y, and tensors are listed as xx, yy, zz, yz, xz and xy. The elastic dipole is minus the formation energy's slope in the strain, with the atoms' chemical potentials fixed. The relaxation volume is that energy's slope in the pressure, where 1 Å³ is 6.24 meV/GPa. It's the crystal's change of volume at a fixed number of sites. An atom's listed neighbours are only its nearest, and may leave out bonds that are over about a tenth longer. A charged defect's values depend on where its electrons go, and have the Fermi level tied to the valence band's top unless they name the conduction band. Where a strain splits either edge, dipoles and slopes take its mean. The barrier is the saddle's energy over the lowest form's, which needn't lie beside it, and leaves out the defect's formation. The migration dipole is the saddle's less the mean over the lowest form's orientations, and a positive migration volume means that pressure raises the barrier. Under biaxial strain the crystal is a film on the named plane with a free face, and under uniaxial stress a bar along the named direction with free sides, both by linear elasticity. Slopes are for the printed orientation under each equivalent plane or direction. The series takes at each sign the one that lowers the energy most, as if the defect could turn, and does so for the form and the saddle separately, so it gives the easiest copy of this hop, which needn't be enough for long-range travel. The barrier's slopes hold only while a strain splits the lowest form's orientations by less than kT.", "notes": ["Another path's top lay within 0.15 eV of this saddle, and could come lower under strain.", "This charge needn't be the stable one at a given Fermi level.", "Without strain, one such path runs only within one plane, or any equivalent one, and the search found none as low that spreads further."], "host_crystal": {"space_group": "R-3c", "a_b_c_Å": {"r²SCAN": [4.759, 4.759, 12.996], "HSE06": [4.753, 4.753, 12.98], "PBEsol": [4.774, 4.774, 13.014]}, "volume_per_atom_Å3": {"r²SCAN": 8.5, "HSE06": 8.46, "PBEsol": 8.56}, "bulk_modulus_GPa": {"r²SCAN": 255, "HSE06": 258, "PBEsol": 242}, "elastic_constants_in_r²SCAN_GPa": {"C11": 499, "C12": 162, "C13": 119, "C14": 22, "C24": -22, "C33": 503, "C44": 150, "C56": 22, "C66": 168}, "band_gap_eV": {"r²SCAN": 7.15, "HSE06": 8.17, "PBEsol": 6.04}, "gap_under_pressure_meV_per_GPa": {"r²SCAN": 49.6, "HSE06": 51.3, "PBEsol": 49.4}}, "lowest_form": {"charge": 1, "net_spin_μB": 0, "structure_in_r²SCAN": {"point_group_within_0.1_Å": "-3", "in_words": "One Li lies between the sites, with 6 O at 1.94 Å and 2 Al at 2.14 Å.", "nearest_atoms_Å": ["Li 0.00 0.00 0.00", "O -0.88 1.34 1.09", "O 0.72 1.43 -1.09", "O -1.60 -0.09 -1.09", "O -0.72 -1.43 1.09", "O 1.60 0.09 1.09", "O 0.88 -1.34 -1.09", "Al 0.00 0.00 2.14", "Al 0.00 0.00 -2.14"]}, "Bader_charges_and_volumes_in_r²SCAN": "Li +0.86 e and 2.2 Å³; the perfect host's Al +2.60 e and 3.1 Å³; the perfect host's O -1.73 e and 12.1 Å³", "elastic_dipole_eV": {"r²SCAN": [-0.7, -0.7, 20.0, 0.0, 0.0, 0.0], "HSE06": [-0.8, -0.8, 19.6, 0.0, 0.0, 0.0], "PBEsol": [-0.6, -0.6, 19.6, 0.0, 0.0, 0.0]}, "relaxation_volume_Å3": {"r²SCAN": 4.2, "HSE06": 4.0, "PBEsol": 4.4}, "relaxation_volume_with_the_Fermi_level_at_the_conduction_band_Å3": {"r²SCAN": 12.1, "HSE06": 12.2, "PBEsol": 12.3}}, "saddle": {"charge": 1, "net_spin_μB": 0, "structure_in_r²SCAN": {"point_group_within_0.1_Å": "1", "in_words": "One Li lies between the sites, with 2 O at 1.64 to 1.65 Å, 1 O at 1.93 Å and 2 Al at 2.25 Å. One Al lies between the sites, with 3 O at 1.78 to 1.80 Å, 3 O at 1.98 to 2.10 Å and 1 Al at 2.50 Å. A site of Al, which in the perfect crystal has 6 neighbours at a mean 1.91 Å, is empty, with 5 O at 1.89 to 2.09 Å and 1 O at 2.28 Å from its middle. The host's other largest moves are O by 0.33 Å.", "nearest_atoms_Å": ["Li -0.18 1.10 0.83", "Al 0.09 -0.58 -1.20", "O 0.99 0.84 1.95", "O -0.85 0.86 -0.66", "O -0.69 -2.03 -0.53", "O 1.75 -0.42 -0.52", "O -1.49 2.27 1.64", "O 0.89 -1.80 -2.54", "O -1.42 -0.44 1.76", "O -1.46 -0.61 -2.58", "O 0.86 -1.83 1.81", "O 0.80 0.84 -2.58", "Al 0.15 2.29 2.71", "Al -2.41 0.78 0.89", "Al 0.09 -0.52 -3.71"]}, "Bader_charges_and_volumes_in_r²SCAN": "Li +0.86 e and 2.3 Å³; Al +2.58 e and 3.1 Å³", "elastic_dipole_eV": {"r²SCAN": [11.4, 5.6, 31.1, 2.0, 2.8, 1.4], "HSE06": [11.4, 5.5, 31.1, 2.0, 2.7, 1.4], "PBEsol": [10.8, 5.3, 29.7, 1.9, 2.8, 1.3]}, "relaxation_volume_Å3": {"r²SCAN": 10.4, "HSE06": 10.3, "PBEsol": 10.5}, "relaxation_volume_with_the_Fermi_level_at_the_conduction_band_Å3": {"r²SCAN": 18.3, "HSE06": 18.5, "PBEsol": 18.4}}, "hop": {"largest_moves_between_its_ends": "Li by (0.0, -2.6, 0.2) Å", "barrier_eV": {"r²SCAN": 2.58, "HSE06": 2.53, "PBEsol": 2.46}, "migration_dipole_eV": {"r²SCAN": [12.2, 6.3, 11.2, 2.0, 2.8, 1.4], "HSE06": [12.3, 6.4, 11.5, 2.0, 2.7, 1.4], "PBEsol": [11.4, 5.9, 10.2, 1.9, 2.8, 1.3]}, "migration_volume_Å3": {"r²SCAN": 6.2, "HSE06": 6.3, "PBEsol": 6.1}, "slopes_of_the_barrier": {"meV_per_%_of_biaxial_strain": {"(0 0 1)": {"r²SCAN": -132, "HSE06": -131, "PBEsol": -122}}, "meV_per_%_of_strain_under_uniaxial_stress": {"[1 0 0]": {"r²SCAN": -81, "HSE06": -81, "PBEsol": -75}, "[0 1 0]": {"r²SCAN": -18, "HSE06": -17, "PBEsol": -17}, "[1 1 0]": {"r²SCAN": -41, "HSE06": -40, "PBEsol": -37}}}, "classical_rates_with_an_assumed_prefactor_of_1e13_per_s": {"at_400_°C": {"log10_of_hops_per_s": {"r²SCAN": -6.3, "HSE06": -6.0, "PBEsol": -5.4}, "factor_at_1_GPa_of_pressure": {"r²SCAN": 0.51, "HSE06": 0.51, "PBEsol": 0.52}, "range_of_the_methods_in_decades": 0.9}, "at_1000_°C": {"log10_of_hops_per_s": {"r²SCAN": 2.8, "HSE06": 3.0, "PBEsol": 3.3}, "factor_at_1_GPa_of_pressure": {"r²SCAN": 0.7, "HSE06": 0.7, "PBEsol": 0.71}, "range_of_the_methods_in_decades": 0.5}}}, "agreement_of_the_methods": "Each of the defect's volumes and slopes has 3 methods. Of the 9 that aren't close to zero, they agree on every sign, and their range is a median 7% of the largest size.", "series_in_r²SCAN": {"hydrostatic_pressure": {"volume_change_%": [-1.5, 0.0, 1.5], "pressure_GPa": [3.96, 0.0, -3.71], "lowest_form": {"mean_distance_from_Li_to_its_6_nearest_O_Å": [1.928, 1.938, 1.947]}, "saddle": {"mean_distance_from_Li_to_its_2_nearest_O_Å": [1.639, 1.646, 1.654]}, "barrier_eV": [2.728, 2.58, 2.43]}, "biaxial_strain_on_(0 0 1)": {"strain_%": [-2.0, -1.0, 0.0, 1.0, 2.0], "stress_GPa": [-12.97, -6.27, 0.0, 5.85, 11.31], "volume_change_per_unit_strain": 1.53, "lowest_form": {"mean_distance_from_Li_to_its_6_nearest_O_Å": [1.915, 1.926, 1.938, 1.95, 1.961]}, "saddle": {"mean_distance_from_Li_to_its_2_nearest_O_Å": [1.64, 1.643, 1.646, 1.651, 1.655]}, "barrier_eV": [2.828, 2.708, 2.58, 2.444, 2.301]}, "uniaxial_stress_along_[1 0 0]_unless_another_is_named": {"strain_%": [-1.0, 0.0, 1.0], "stress_GPa": [-4.31, 0.0, 4.23], "volume_change_per_unit_strain": 0.54, "lowest_form": {"mean_distance_from_Li_to_its_6_nearest_O_Å": [1.934, 1.938, 1.942]}, "saddle": {"direction": ["[0 1 0]", null, "[1 0 0]"], "mean_distance_from_Li_to_its_2_nearest_O_Å": [1.645, 1.646, 1.651]}, "barrier_eV": [2.596, 2.58, 2.498]}}, "run_times": ["r²SCAN relaxation and search for lower states of the perfect supercell, in the DFT code (190 atoms): 118 s on 8 vCPUs (AMD EPYC).", "r²SCAN relaxation and search for lower states, in the DFT code (191 atoms): 190 s on 8 vCPUs (AMD EPYC).", "r²SCAN relaxations and searches for lower states under strain of the perfect supercell, in the DFT code, 4 runs (190 atoms): 194 to 291 s each on 8 vCPUs (AMD EPYC).", "r²SCAN relaxations and searches for lower states under strain, in the DFT code (191 atoms): 973 s on 8 vCPUs (AMD EPYC).", "r²SCAN saddle search and search for lower states, in the DFT code (191 atoms): 627 s on 8 vCPUs (AMD EPYC).", "r²SCAN saddle searches and searches for lower states under strain, in the DFT code (191 atoms): 1,144 s on 8 vCPUs (AMD EPYC).", "HSE06 relaxation and search for lower states of the perfect supercell, in the DFT code (190 atoms): 35 s on one H200.", "HSE06 relaxation and search for lower states, in the DFT code (191 atoms): 29 s on one H200.", "HSE06 saddle search and search for lower states, in the DFT code (191 atoms): 29 s on one H200.", "PBEsol relaxation and search for lower states of the perfect supercell, in the DFT code (190 atoms): 55 s on 8 vCPUs (AMD EPYC).", "PBEsol relaxation and search for lower states, in the DFT code (191 atoms): 80 s on 8 vCPUs (AMD EPYC).", "PBEsol saddle search and search for lower states, in the DFT code (191 atoms): 78 s on 8 vCPUs (AMD EPYC)."]}